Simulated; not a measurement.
{"formula": "Sc3Mg3In2", "space_group": "Pmmm", "property": "magnetic ground state among collinear orders", "method": {"name": "r²SCAN", "program": "dft", "known_error": "On metals with no moment on V to Ni or in an f shell in our tests, it told rightly whether a magnet has a net moment or is an antiferromagnet in 4 of 7, gave moments to 7 of 18 that have no magnetic order, and made weak magnets' moments several times too large. Its competing phases and elements may have used any of our builds. Put on one zero, their energies agreed within 0.13 meV per atom in nine of ten, but about one magnetic run in fifty ended in another state."}, "notes": ["The moments are spins alone, and a site's is that within a sphere whose radius is about 0.4 of its atom's shortest bond.", "A label such as Sc1 counts that element's sites, in the structure's order.", "The polarisation is averaged over about 0.1 eV."], "caution": "Some of these results are doubtful; see the notes after them.", "structure": {"cell": {"a": 4.566, "b": 4.656, "c": 8.382}, "sites": [["Sc", "1a", 0, 0, 0], ["Sc", "1c", 0, 0, 0.5], ["Sc", "1f", 0.5, 0.5, 0], ["Mg", "1h", 0.5, 0.5, 0.5], ["Mg", "2r", 0, 0.5, 0.2544], ["In", "2s", 0.5, 0, 0.2507]], "relaxed_in": "r²SCAN", "starting_structure": "a calculated one from the Alexandria database"}, "values": {"magnetic_order": "ferromagnetic", "kind_of_order_is_decided_in_this_method": false, "net_moment_μB_per_formula_unit": 0.85, "magnetisation_T": 0.056, "site_moments_μB": {"Sc1": 0.29, "Sc2": -0.03, "Sc3": 0.33}, "spin_polarisation_at_fermi_level_percent": 25, "list_of_orders": [{"order": "parallel spins", "energy_meV_per_magnetic_atom": 0}, {"order": "spins opposed in none of the Sc1–Sc3 pairs at 3.26 Å, none of the Sc3–Sc3 pairs at 4.56 Å, none of the Sc1–Sc1 pairs at 4.66 Å, none of the Sc3–Sc3 pairs at 4.66 Å and all of the Sc1–Sc1 pairs at 8.38 Å", "energy_meV_per_magnetic_atom": 3.1}, {"order": "spins opposed in 1/4 of the Sc1–Sc3 pairs at 3.26 Å, half of the Sc3–Sc3 pairs at 4.56 Å, half of the Sc1–Sc1 pairs at 4.66 Å, half of the Sc3–Sc3 pairs at 4.66 Å and none of the Sc1–Sc1 pairs at 8.38 Å", "energy_meV_per_magnetic_atom": 9.5}]}, "ground_state": {"method": "r²SCAN", "program": "dft", "energy_above_hull_meV_per_atom": 26}, "notes_on_the_results": {"notes": ["By their coarse meshes of k-points, the list's energies can be several meV off.", "The magnetic order is undecided, since the lowest states are too close to rank with confidence. One of them has opposed spins and no net moment, and the values are for another. DFT often gives a metal weak moments that the real one lacks, so this one's may not be real.", "This is the lowest state found from 12 collinear starts. The list's distances and energies, per magnetic atom, are from rougher runs with fewer k-points, on the structure relaxed from parallel spins. With the full k-points, and relaxed only where that promised a gain, the best other state lies 0.7 meV per magnetic atom higher. The list leaves out further states, from +9.8 up. The atoms that count as magnetic here are 2/3 of the Sc."]}}